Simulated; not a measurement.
{"formula": "Ba2Au3In4Sb", "space_group": "P-4m2", "property": "plasma frequency and Fermi velocity", "method": {"name": "r²SCAN", "program": "The DFT code and BoltzTraP2 26.3.1", "known_error": "In our tests on 28 metals, its plasma frequencies missed the measured ones by 13% in the median and were mostly too high, most of all in the magnets Fe and FeSn, at 1.7 and 2.6 times the measured."}, "notes": ["BoltzTraP2 interpolated the bands from 1260 irreducible k-points. The sums over the Fermi surface are at 300 K, without spin–orbit coupling. The plasma frequency is Drude's, unscreened. All electrons are taken to have one mean free path λ, which isn't calculated. Correlations that make electrons heavier are left out."], "structure": {"cell": {"a": 4.894, "c": 11.461}, "sites": [["Ba", "2g", 0, 0.5, 0.2491], ["Au", "1a", 0, 0, 0], ["Au", "2g", 0, 0.5, 0.6227], ["In", "1c", 0.5, 0.5, 0.5], ["In", "1d", 0, 0, 0.5], ["In", "2g", 0, 0.5, 0.8611], ["Sb", "1b", 0.5, 0.5, 0]], "relaxed_in": "r²SCAN", "starting_structure": "a calculated one from the Alexandria database"}, "values": {"plasma_frequency_eV": 3.15, "rms_fermi_velocity_1e5_m_per_s": 5.09, "resistivity_times_mean_free_path_1e-16_ohm_m2": 27.4, "lowest_plasma_frequency_eV": 1.51, "highest_plasma_frequency_eV": 3.7, "resistivity_times_mean_free_path_along_best_axis_1e-16_ohm_m2": 20.2, "resistivity_times_mean_free_path_along_worst_axis_1e-16_ohm_m2": 97.9}, "ground_state": {"method": "r²SCAN", "program": "dft", "energy_above_hull_meV_per_atom": 77, "magnetic_order": "none"}, "notes_on_the_results": {"notes": ["The plasma frequency is 3.70 eV in the ab plane and 1.51 along c, with a root mean square of 3.15. On their own k-mesh, these sums have 0.40 states per eV and atom at the Fermi level.", "The resistivity times λ is 20.2 × 10⁻¹⁶ Ω m² in the ab plane and 97.9 along c, with a harmonic mean of 27.4."]}, "run_times": {"this_property": ["r²SCAN single point with band energies (10 atoms, 192 k-points, bands at 40 k-points): 31 s on 4 vCPUs (AMD EPYC).", "r²SCAN single point with band energies, 8 runs (10 atoms, 192 k-points): from 16 s (bands at 90 k-points) to 73 s (bands at 1,260 k-points) on 16 vCPUs (AMD EPYC), summing to 5.3 min.", "BoltzTraP2, band interpolation and Boltzmann transport, 5 runs (10 atoms, 5 bands): from 3 s (40 irreducible k-points) to 12 s (1,260 irreducible k-points) on 4 vCPUs (Intel Xeon), summing to 26 s.", "Together these used 89 vCPU-minutes."]}}